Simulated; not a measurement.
{"formula": "TiCr5", "space_group": "Cmmm", "property": "orbital make-up of the electronic states", "method": {"name": "r²SCAN, with Löwdin's projections of the states", "program": "our DFT code", "known_error": "In our tests on 61 crystals, our DFT code and VASP agreed within 0.05 eV on a centre and 1 point on a share nine times in ten, but another choice of orbitals often changes a share by 10 to 60% of itself, and typically moves a centre by 0.1 eV, or by 0.3 for an early metal's d and 0.7 for a metal's p."}, "notes": ["Our DFT code projects the states on free atoms' orbitals, made orthogonal by Löwdin's method, and our own script averages over energy, so counts and shares are approximate.", "A shell's centre is the mean energy of the middle 80% of its filled states, over all its element's atoms, and its marks are the means around their 10% and 90% points. Its count includes its share of the bonds, so a formally empty shell has one too.", "Energies are from the Fermi level, and states are counted down to −17 eV. A shell may have gaps between its marks, so its centre is a mean and needn't be a level. Weight in a distant band can pull a mark far out, and the centre too.", "Densities of states are of both spins, and are converged to about 5%, except beside narrow peaks and in dips. Those at the Fermi level are averaged over about 0.1 eV, so beside a steep edge they take in its tail.", "The rest of the states lies in shells that aren't named, such as most elements' outer s, or in no orbital, as between the atoms. Most metals' empty p shells aren't projected on, so their neighbours' counts and shares take in part of that weight.", "The remaining notes are on the crystal's structure and ground state.", "r²SCAN puts the magnetic metals Cr, Fe and Co too low in energy beside many of their compounds, so one that has been made can seem unstable, most of all where that element is among its competing phases.", "r²SCAN can give a metal moments that are too large, or that the real one lacks, and can choose the wrong order.", "r²SCAN's large moments on Cr made several metals' volumes over 5% too large in our tests."], "values": {"filled_shells": {"Ti 3d": {"electrons_per_atom": 2.9, "centre_eV": -1.75, "lower_mark_eV": -3.5, "upper_mark_eV": -0.3}, "Cr 3d": {"electrons_per_atom": 5.1, "centre_eV": -2.14, "lower_mark_eV": -3.5, "upper_mark_eV": -1.0}}, "states_at_the_fermi_level_per_eV_per_atom": 0.51, "mean_states_per_eV_per_atom_in_ranges_from_the_fermi_level": {"−1.5 to 0 eV": 1.03, "−0.3 to 0 eV": 0.58, "0 to 0.3 eV": 0.54, "0 to 1.5 eV": 0.83}, "shares_at_the_fermi_level_percent": {"Cr 3d": 45, "Ti 3d": 36, "the rest": 19}, "states_at_the_fermi_level_per_eV_per_atom_of_its_element": {"Ti 3d": 1.09, "Cr 3d": 0.27}}, "structure": {"cell": {"a": 4.267, "b": 12.791, "c": 2.992}, "sites": [["Ti", "2a", 0, 0, 0], ["Cr", "2c", 0.5, 0, 0.5], ["Cr", "4i", 0, 0.334, 0], ["Cr", "4j", 0, 0.1714, 0.5]], "relaxed_in": "r²SCAN", "starting_structure": "a calculated one from the Alexandria database"}, "ground_state": {"method": "r²SCAN", "program": "our DFT code", "energy_above_hull_meV_per_atom": 67, "magnetic_order": "ferrimagnetic"}, "notes_on_the_results": {"notes": ["Within 1.5 eV of the Fermi level the density of states, per eV and atom and averaged over about 0.1 eV, is highest (2.26) at the lower end of that range. Within 1.5 eV of the Fermi level it is lowest (0.30) at +0.60 eV."]}, "run_times": {"this_property": ["Our DFT code, r²SCAN single point with density of states (6 atoms, 972 k-points, 5,632-point k-mesh for the density of states, spin-polarised): 39 s on 16 vCPUs (AMD EPYC)."]}}